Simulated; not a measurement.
{"formula": "Ga2TeSe2", "space_group": "I4_1md", "property": "point defect", "of": {"defect": "interstitial H"}, "method": {"name": "r²SCAN+rVV10 supercell at one k-point, searched from several starting structures in PBEsol, corrected for its size, and set against HSE06's band edges", "program": "VASP 6.6.1, with our DFT code for the band edges and the permittivity, and pydefect 0.10.1 for the correction", "known_error": "Hydrogen's levels were 0.07 eV from measured ones on average in eight semiconductors; formation energies were 0.5 eV off for Schottky and Frenkel pairs, nearly all in halides, and a like calculation of neutral oxygen vacancies was 0.8 eV off."}, "notes": ["Charges from +1 to −1 were calculated, in a supercell of 50 atoms whose images lie 10.7 Å apart. There, at one mean-value k-point, away from Γ, VASP relaxed eleven defect structures with PBEsol, and then, with r²SCAN+rVV10, the best at each charge that the defect held. A relaxation stops, often at its first step in the second functional, once it is predicted to gain under 4 meV more in the first or 8 meV in the second, and that gain is counted. One that runs out of steps may have up to 50 meV left. The size correction (after Kumagai and Oba) uses a static permittivity of 7.8 to 9.5 by axis.", "H₂ is taken as no richer than at 1000 K and 1 bar, and all else is at 0 K.", "Only its likeliest places were calculated, so a lower one may have been missed. Only the nearest neighbours are listed, so longer bonds may be left out. HSE06 often makes so wide a gap too narrow, by a few tenths of an eV or, in the widest, by over 2 eV, so levels may lie further from one edge or both than is given, and one just inside the true gap may be missed. The edges' error also passes into the formation energies of charged states, and of those with a shallow or localised carrier.", "The remaining notes are on the crystal's structure and ground state.", "The gap in r²SCAN+rVV10 is typically 20 to 30% too narrow, by our tests.", "With spin–orbit coupling a gap in r²SCAN+rVV10 is usually too narrow, so it needn't be nearer the real one than the gap without."], "structure": {"cell": {"a": 7.279, "c": 10.672}, "sites": [["Ga", "8b", 0, 0.2252, 0], ["Te", "4a", 0, 0, 0.5994], ["Se", "8b", 0, 0.2497, 0.2256]], "relaxed_in": "r²SCAN+rVV10", "starting_structure": "a calculated one from the Materials Project"}, "values": {"host_band_gap_eV": 2.52, "stable_charges": [1, -1], "transition_levels": [{"charges": "+1/-1", "above_valence_band_eV": 1.49, "below_conduction_band_eV": 1.04}], "formation_energy_with_fermi_level_at_valence_band_top_eV": {"+1": 0.49, "-1": 3.47}, "formation_energy_with_fermi_level_in_mid_gap_eV": 1.76, "growth_for_these_energies": {"favours_the_defect": "most", "chemical_potentials_from_elements_at_0_K_eV": {"H": -0.71}, "in_equilibrium_with": ["H₂ gas at 1000 K and 1 bar"]}}, "ground_state": {"method": "r²SCAN+rVV10", "program": "our DFT code", "energy_above_hull_meV_per_atom": 0, "magnetic_order": "none"}, "notes_on_the_results": {"notes": ["Aligned by the mean electrostatic potential, HSE06's valence-band top lies 0.24 eV below r²SCAN+rVV10's, and its conduction-band bottom 0.27 eV above r²SCAN+rVV10's, whose gap is 2.01 eV with the supercell's settings. These values leave out spin–orbit coupling, which narrows the ground state's gap by 0.17 eV. Unless it is said below, a deep level stays put while those edges move, so its depth changes by that edge's shift.", "The level (+1/−1) takes more than one electron at once (negative U), and there the charge 0 lies 0.28 eV higher with its electron self-trapped (and its self-interaction taken out).", "At a charge of +1, it has 1 Te at 1.69 Å. At a charge of −1, it has 1 Ga at 1.59 Å, and one Te atom has moved 0.7 Å away from it.", "The following capture's numbers are only for information, and aren't settled, since one of its two states is never stable. At a charge of 0 the defect can capture a hole from the valence-band top, which frees 1.77 eV. The atoms then move, by 6.9 amu^½ Å in mass-weighted distance, and give 0.72 eV to phonons, so the emission peaks at 1.04 eV. Of that relaxation, 0.08 eV is the correction for the cell's size, mostly for the ions' polarisation beyond it. The motion and its forces are only those within the cell. By the forces that set off that motion, the phonons' mean energy is 18 meV, and so the Huang–Rhys factor is 40. That makes the band 0.27 eV wide at half its height in the cold, and 0.46 eV at 300 K. The two states' parabolas cross 0.38 eV up, which is the classical barrier to capture without light. Any error in HSE06's gap passes into these energies. This capture is at the level (+1/0), 1.77 eV above the valence-band top and 0.76 eV below the conduction-band bottom. That isn't among the levels above, since the state at a charge of 0 misses being stable by 0.28 eV where it comes nearest. In that state the electron traps itself. 35% of its orbital is on one Ga, with 20% on one Te and 30% in all on three Se nearby. The Ga's 3 bonds to Se, of 2.39 to 2.42 Å, lengthen by 0.13 Å, and its bond to Te, of 2.71 Å, lengthens by 0.33 Å. The Ga moves 0.18 Å relative to those neighbours.", "With the Fermi level at the valence-band top, the formation energy is 2.26 eV at a charge of 0. By these runs that charge is never stable."]}, "run_times": {"this_property": ["Our DFT code, r²SCAN single point, 2 runs (10 atoms): 11 s (75 k-points) and 16 s (5×5×5 k-mesh) on 4 vCPUs (Intel Xeon 6975P-C).", "Our DFT code, r²SCAN single point with band energies, 3 runs (10 atoms, 75 k-points): from 13 s (bands at 4 k-points) to 23 s (bands at 43 k-points) on 4 vCPUs, summing to 56 s.", "Our DFT code, HSE06 single point with band energies (10 atoms, 75 k-points, bands at 1 k-point): 83 s on 16 vCPUs (AMD EPYC).", "Our DFT code, r²SCAN DFPT Γ-point phonons, permittivity and Born charges with their ground state (10 atoms, 75 k-points, further k-points of its own for the field's response): 49 s on 16 vCPUs (AMD EPYC).", "pydefect, finite-size charge corrections, 14 runs: 2 to 4 s each on 4 vCPUs, summing to 38 s.", "Its runs, timed or not, include those on the perfect crystal, and any on an element, but not those behind its hull of competing phases."]}}